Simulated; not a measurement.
{"property": "binding energies and charge levels of a defect pair", "host": "cubic BN", "formula": "BN", "space_group": "F-43m", "defect": "O on a site of N next to S on a site of N", "symbol": "O_N–S_N", "method": "The defects' values and the gaps are calculated by DFT, and not measured. The main ones are the hybrid HSE06's, with PBE0's and r²SCAN's beside them where those were obtained. The program is the DFT code, a plane-wave PAW code, at 420 eV, with one mean-value k-point in each supercell. In every functional the cell is held at r²SCAN's lattice, and the host's sites and the distances between them are r²SCAN's. At each charge r²SCAN relaxed many starts in the small cell (sites, bonds made or broken, spins and random moves), and the best of those in the main cell. HSE06 then relaxed the best few at the charges that might be stable, with further starts where a carrier might settle on one atom. PBE0, whose gap is wider, relaxed HSE06's lowest states again. Charged cells have Kumagai and Oba's correction (Phys. Rev. B 89, 195205), by our own code, with the static permittivity. Band edges are the perfect crystal's in the same functional, a hybrid's from a coarse mesh plus r²SCAN's change to a fine one, and they aren't shifted to the measured gap. As a check of the size, r²SCAN's lowest structures were relaxed again in the large cell. There is no spin–orbit coupling, dispersion term or vibrational energy. Each run's spin is collinear and fixed. Open shells with no net spin were tried only on dangling bonds in a covalent crystal, or where some moments had turned over by themselves. Holes on separate anions were mostly tried only with parallel spins, so their net spin is undecided.", "known_error": "Against 60 measured levels of pairs, most of them in Si and none a deep one in an oxide, this method's HSE06 missed by 0.09 eV on average and by at most 0.42, so close levels or spins may be in the wrong order, and 14 of the 60 came out metastable or at or beyond a band's edge. Against 18 measured binding energies HSE06 missed by 0.21 eV on average and by at most 0.74, nearly always binding too strongly. Other functionals' values weren't checked against measurements. Levels in wide-gap oxides and nitrides are probably less sure, since they move with the share of exact exchange. The large cell moved about 95% of r²SCAN's levels and bindings by 0.09 eV or less, though it tends to move a layered host's further. Searching 61 defects again, with three times the random moves, found a lower state in HSE06 for 5 of them, by 0.2 to 0.5 eV, and at 7 of 183 stable charges.", "definitions": "The two parts are nearest neighbours of their kinds of site, and an interstitial lies beside its partner or on an atom beside it. A binding energy is the separate parts' energy less the pair's, so it's positive where they attract. At a fixed charge the parts share it in the cheapest way that their counted states allow, which may leave a hole (h⁺) or an electron (e⁻) to the crystal. At a given Fermi level each has its own stable charge, and electrons come and go at that level. A neutral defect is the lowest of its neutral state and its charged ones with their carriers given to the crystal, at the band's edge or self-trapped. Each charge has the lowest sites, shape and spin that were found for it, so a level may join states on unlike sites. Levels are thermodynamic. Stable charges, structures and unlabelled values are HSE06's. A level at or just beyond an edge is of a localised state, and may lie inside the real gap, above all where HSE06's is too narrow. Another functional's values are for the same charges, from its own valence band, and may lie outside its own gap. They're left out where no such state was obtained in it, or its lowest isn't counted. A state isn't counted if a carrier has over 30% of its weight spread on the far half of the atoms, so shallow, hydrogen-like levels are missing, and such a donor or acceptor shows as charged across the gap. Nor is one in which the host breaks down at an extreme charge, by joining its anions with more holes than the parts bring or by further atoms leaving their sites, though most that have a milder charge's shape do count, as do most pairs with v_O at +2. Such states weren't searched in full. A state's energy is its cell's less the perfect cell's, with its electrons exchanged at the valence band's top and no reservoir for its atoms. Its nearest atoms are in Å from its middle. An atom's moment is the spin in its share of the cell, which can be a neighbour's dangling bond's. A small v is a vacancy.", "notes_with_values_in_HSE06_unless_they_name_another_method": [], "band_gap_eV": {"HSE06": 5.79, "PBE0": 6.56, "r2SCAN": 5.0}, "binding_energies": {"at_fixed_charge": [{"reaction": "O_N(+1) + S_N(+1) → O_N–S_N(+2)", "binding_eV": {"HSE06": -0.77, "PBE0": -0.77, "r2SCAN": -0.75, "r2SCAN_in_the_large_cell": -0.75}}, {"reaction": "O_N(-1) + S_N(+1) → O_N–S_N(0)", "binding_eV": {"HSE06": 1.4, "PBE0": 1.41, "r2SCAN": 1.38, "r2SCAN_in_the_large_cell": 1.4}}], "by_fermi_level_in_HSE06": [{"fermi_level": "the valence band's top", "reaction": "O_N(+1) + S_N(+1) → O_N–S_N(+2)", "binding_eV": {"HSE06": -0.77}}, {"fermi_level": "mid-gap", "reaction": "O_N(+1) + S_N(+1) → O_N–S_N(+2)", "binding_eV": {"HSE06": -0.77}}, {"fermi_level": "the conduction band's bottom", "reaction": "O_N(-1) + S_N(+1) → O_N–S_N(0)", "binding_eV": {"HSE06": 1.4}}], "between_neutral_defects_in_HSE06": {"binding_eV": {"HSE06": 1.8}, "with_their_carriers_in_the_crystal": ["S_N(+1)"]}, "further_apart_in_r2SCAN": {"charge": 2, "about": "Some pairings beyond nearest neighbours, on the nearest pair's kinds of site, each relaxed once at its spin, with no search. A negative energy means that it's bound more strongly.", "pairings": [{"sites_apart_Å": 3.61, "energy_above_the_nearest_pair_eV": {"r2SCAN": -0.19}}]}}, "stable_charges_in_HSE06": [2, 0], "charge_transition_levels": [{"transition": "(+2/0)", "above_valence_band_eV": {"HSE06": 4.33, "PBE0": 4.71, "r2SCAN": 3.76, "r2SCAN_in_the_large_cell": 3.75}, "below_conduction_band_in_HSE06_eV": 1.47}], "levels_of_metastable_charges_between": [{"transition": "(+2/+1)", "above_valence_band_eV": {"HSE06": 4.34, "PBE0": 4.73, "r2SCAN": 3.7, "r2SCAN_in_the_large_cell": 3.7}, "below_conduction_band_in_HSE06_eV": 1.45}, {"transition": "(+1/0)", "above_valence_band_eV": {"HSE06": 4.31, "PBE0": 4.69, "r2SCAN": 3.82, "r2SCAN_in_the_large_cell": 3.81}, "below_conduction_band_in_HSE06_eV": 1.48}], "parts_alone": {"O_N": {"stable_charges_in_HSE06": [1, -1], "charge_transition_levels": [{"transition": "(+1/-1)", "above_valence_band_eV": {"HSE06": 5.41, "PBE0": 5.8, "r2SCAN": 4.83, "r2SCAN_in_the_large_cell": 4.83}, "below_conduction_band_in_HSE06_eV": 0.38}], "levels_of_metastable_charges_between": [{"transition": "(+1/0)", "above_valence_band_eV": {"HSE06": 5.42, "PBE0": 5.82, "r2SCAN": 4.78, "r2SCAN_in_the_large_cell": 4.78}, "below_conduction_band_in_HSE06_eV": 0.37}, {"transition": "(0/-1)", "above_valence_band_eV": {"HSE06": 5.4, "PBE0": 5.77, "r2SCAN": 4.87, "r2SCAN_in_the_large_cell": 4.88}, "below_conduction_band_in_HSE06_eV": 0.39}]}, "S_N": {"stable_charges_in_HSE06": [1], "charge_transition_levels": [], "levels_at_or_just_beyond_an_edge_in_HSE06": [{"transition": "(+1/-1)", "above_valence_band_eV": {"HSE06": 5.89, "PBE0": 6.27, "r2SCAN": 5.27, "r2SCAN_in_the_large_cell": 5.28}, "below_conduction_band_in_HSE06_eV": -0.09, "below_conduction_band_in_PBE0_eV": 0.29}]}}, "states": [{"method": "HSE06", "charge": 2, "stable_for_fermi_levels_eV": [0.0, 4.33], "net_spin_μB": 0, "structure": "One S lies on a 4-fold site of N, with 4 B at 1.78 to 1.80 Å. One O lies on a 4-fold site of N, with 4 B at 1.56 to 1.70 Å. Those two atoms are 2.60 Å apart.", "energy_eV": {"HSE06": -698.74}, "of_which_Kumagai_Oba_correction_eV": 1.193, "nearest_atoms": ["S -0.92 -0.92 0.02", "O 0.92 0.92 -0.02", "B 0.09 0.09 -1.05", "B 1.86 1.86 -0.95", "B 1.87 -0.08 0.98", "B -0.08 1.87 0.98", "B -1.96 0.12 1.05", "B 0.12 -1.96 1.05", "B -1.95 -1.95 -1.02"]}, {"method": "HSE06", "charge": 1, "stable_for_fermi_levels_eV": null, "net_spin_μB": 1, "structure": "One O lies on a 4-fold site of N, with 3 B at 1.54 to 1.55 Å. One S lies on a 4-fold site of N, with 4 B at 1.70 to 1.79 Å. Those two atoms are 2.75 Å apart. Its largest moments, in μB, are 0.48 on B.", "energy_eV": {"HSE06": -694.401}, "of_which_Kumagai_Oba_correction_eV": 0.343}, {"method": "HSE06", "charge": 0, "stable_for_fermi_levels_eV": [4.33, 5.79], "net_spin_μB": 0, "structure": "One S lies on a 4-fold site of N, with 4 B at 1.80 to 1.92 Å. One O lies 0.43 Å from a 4-fold site of N, with 3 B at 1.46 to 1.57 Å. Those two atoms are 2.65 Å apart. Of the host's other atoms, these have drawn together: B–B from 2.55 to 1.69 Å. Of the host's other atoms, these have drawn apart: N–B from 1.56 to 2.33 Å.", "energy_eV": {"HSE06": -690.087}, "of_which_Kumagai_Oba_correction_eV": 0, "nearest_atoms": ["S 0.22 0.92 -0.92", "O -0.22 -0.92 0.92", "B -0.86 0.10 1.73", "B -0.87 -1.73 -0.10", "B 1.29 -1.24 1.24", "B -0.86 2.03 0.01", "B -0.86 -0.01 -2.03", "B 1.18 2.03 -2.03", "B 1.53 -0.06 0.06"], "next_state_found": {"method": "HSE06", "higher_by_eV": {"HSE06": 0.18}, "net_spin_μB": 0, "structure": "One S lies on a 4-fold site of N, with 4 B at 1.77 to 2.25 Å. One O lies 0.44 Å from a 4-fold site of N, with 3 B at 1.46 to 1.57 Å. Those two atoms are 2.35 Å apart. Of the host's other atoms, these have drawn together: B–B from 2.55 to 1.73 Å."}}, {"method": "HSE06", "charge": -2, "stable_for_fermi_levels_eV": null, "net_spin_μB": 0, "structure": "One O lies 0.44 Å from a 4-fold site of N, with 3 B at 1.46 to 1.53 Å. One S lies on a 4-fold site of N, with 4 B at 1.79 to 2.20 Å. Those two atoms are 2.66 Å apart. Of the host's other atoms, these have drawn together: B–B from 2.55 to 1.70 Å and B–B from 2.55 to 1.63 Å. Of the host's other atoms, these have drawn apart: B–N from 1.56 to 2.37 Å and B–N from 1.56 to 2.23 Å.", "energy_eV": {"HSE06": -677.424}, "of_which_Kumagai_Oba_correction_eV": 0.687}], "search": {"charges_tried": [-2, -1, 0, 1, 2, 3, 4], "r2SCAN_relaxations_in_the_small_cell": 352, "r2SCAN_relaxations_in_the_main_cell": 29, "HSE06_relaxations": 12}, "host_crystal": {"lattice": "relaxed in r²SCAN", "primitive_cell_Å": ["1.8048 -1.8048 0.0000", "-1.8048 0.0000 -1.8048", "1.8048 1.8048 0.0000"], "atoms_Å": ["B 0.0000 0.0000 0.0000", "N 0.9024 -0.9024 -0.9024"], "static_permittivity_in_r2SCAN_xx_yy_zz": [6.9, 6.9, 6.9], "supercells": {"small": {"atoms": 96, "nearest_image_Å": 8.8}, "main": {"atoms": 216, "nearest_image_Å": 10.8, "matrix": [[-3, 0, 3], [-3, 0, -3], [-3, -6, -3]], "k_point": [0.23, -0.23, -0.25]}, "large": {"atoms": 512, "nearest_image_Å": 14.4}}}, "run_times": ["search of many r²SCAN relaxations, four at a time, in the small cell, 11 runs (96 atoms): 346 to 888 s each on 16 vCPUs (AMD EPYC).", "r²SCAN relaxation, in the main cell, 31 runs: 24 to 176 s each on 8 vCPUs (AMD EPYC, Intel Xeon).", "HSE06 band edges, in the primitive cell (2 atoms): 5 s on 32 vCPUs (AMD EPYC).", "r²SCAN band edges, in the primitive cell, 2 runs (2 atoms): 6 to 28 s each on 32 vCPUs (AMD EPYC).", "HSE06 relaxation, in the main cell, 13 runs: 4 to 13 s each on one H100.", "r²SCAN relaxation, in the large cell, 4 runs: 4 to 8 s each on one H100.", "PBE0 relaxation, in the main cell, 4 runs: 4 to 6 s each on one H100.", "PBE0 band edges, in the primitive cell (2 atoms): 5 s on 32 vCPUs (AMD EPYC)."]}